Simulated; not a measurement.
{"material": "amorphous Ti₃₈Zr₃₀Nb₁₉Si₁₃ oxide", "nominal_atomic_percent": {"Nb": 6.14, "O": 67.69, "Si": 4.2, "Ti": 12.28, "Zr": 9.69}, "how_its_cells_were_made": "The learned potential PET-MAD-S 1.6 cooled 6 melts of about 99 atoms (starting temperature 3400 to 3900 K) at 76 to 86 K/ps, with its pressure corrected to DFT's, to 45% of their starting temperature, and then to 300 K in a few ps. VASP, in r²SCAN+rVV10 without spin, then relaxed each glass's atoms and volume at 0 K. Springs kept the hot anions from pairing. So fast a quench leaves more disorder than a real glass has, and the composition may really crystallise or unmix.", "cells": 6, "density": {"method": "The volume that VASP's r²SCAN+rVV10 gave after the learned potential's quench.", "known_error": "It was 4% from the measured density (root mean square) in 45 oxide glasses and dense films.", "g_per_cm3": 4.36}, "thermal_conductivity": {"method": "Calculated by the harmonic theory of Allen and Feldman, in r²SCAN+rVV10 without spin, by our plane-wave PAW DFT code. That relaxed each cell's atoms again at its volume, to 0.003 eV/Å, and found its force constants by perturbation theory, at 500 eV and Γ. They were interpolated to 4×4×4 wavevectors, with the long-ranged forces of the Born charges. A mode's diffusivity sums its couplings to the others by the heat flux, and we gave that sum's delta function a Gaussian's standard deviation of 1.2 to 1.3 meV, which is four spacings of the lower half of the modes. The modes have Bose–Einstein statistics, and the structure is frozen at every temperature. Anharmonicity, the long free paths of sound waves, any electrons' heat and a film's interfaces are left out.", "known_error": "It usually reads low, and it failed its check on films. For about 55 bulk oxide glasses at room temperature, it gave a median 0.8 of the measured value, and 0.65 to 1.1 for eight in ten. About a quarter of those were measured as diffusivities, which we multiplied by our own heat capacities. For 19 oxide and nitride films the median was 0.8 too, but that range was 0.5 to 1.6, and it predicted the changes between one laboratory's films no better than assuming none. In–Zn and In–Ga–Zn oxides read 0.45 to 0.75, and no oxide of Hf or Zr could be checked. Other temperatures are nearly unchecked, and the cold values can be much lower still, as Si₃N₄'s was at 100 K.", "numerical_tests": "In tests on three to fourteen oxide cells each, other k-points, a higher cutoff or HSE06 moved the value at 300 K by under 2%. Twice the atoms moved Al₂O₃'s by 2%, and SiO₂'s by −1 ± 8%. VASP's force constants, with our own sum, agreed within 3% in two cells.", "cautions": ["Some of these results are doubtful; see the notes after them."], "at_300_k_w_per_m_k": 0.955, "its_standard_error_over_the_cells": 0.02, "by_cell_at_300_k_w_per_m_k": {"1": 1.02, "2": 0.849, "3": 0.929, "4": 0.96, "5": 0.984, "6": 0.983}, "thermal_diffusivity_at_300_k_mm2_per_s": 0.397, "by_temperature_w_per_m_k": {"100 K": 0.453, "150 K": 0.642, "200 K": 0.78, "250 K": 0.881, "300 K": 0.955, "400 K": 1.05, "500 K": 1.1, "600 K": 1.14}, "notes_on_the_results": {"cautions": ["In cell 4, some interpolated modes away from Γ are imaginary, and are left out."]}}, "minimum_thermal_conductivity": {"method": "Cahill and Pohl's formula, for comparison, with the speeds of sound from Voigt's averages of VASP's r²SCAN+rVV10 elastic constants. For those a learned potential proposed how the ions follow a strain.", "known_error": "For about 75 oxides and nitrides, the value at 300 K was a median 1.0 times the measured one, and 0.7 to 1.6 for eight in ten. Such cells' Young's moduli average about a fifth under the measured ones, so the speeds are probably a tenth low.", "longitudinal_and_transverse_speeds_km_per_s": [5.57, 3.0], "at_300_k_w_per_m_k": 1.0, "at_high_temperature_w_per_m_k": 1.2}, "thermodynamics": {"method": "Our harmonic sums over the same r²SCAN+rVV10 modes of our DFT code, at constant volume.", "known_error": "They weren't checked against measurements. They leave out anharmonicity, expansion, the glass transition and the configurational entropy.", "heat_capacity_j_per_g_k": {"100 K": 0.206, "150 K": 0.327, "200 K": 0.423, "250 K": 0.496, "300 K": 0.551, "400 K": 0.625, "500 K": 0.668, "600 K": 0.695}, "vibrational_entropy_at_300_k_j_per_k_and_mole_of_atoms": 17.5, "zero_point_energy_mev_per_atom": 76.5}, "vibrations": {"method": "Our sums over the same harmonic r²SCAN+rVV10 modes and Allen–Feldman diffusivities of our DFT code, with the cells pooled. A participation ratio is 1 where all atoms share a mode's energy equally.", "known_error": "They weren't checked against measurements. In four cells of various glasses, VASP's wavenumbers agreed within about 5 cm⁻¹ (root mean square). So small a cell describes the lowest band poorly, and overstates a localised mode's participation ratio.", "columns": ["per cent of the modes", "their mean diffusivity in mm²/s", "per cent of the conductivity at 300 K", "their mean participation ratio at Γ", "per cent of the infrared intensity at Γ, by the Born charges of every cell"], "by_wavenumber_per_cm": {"0 to 100": [6.0, 0.771, 16.0, 0.31, 0.8], "100 to 200": [16.1, 0.495, 26.8, 0.39, 5.1], "200 to 300": [17.3, 0.383, 20.7, 0.44, 10.7], "300 to 400": [14.8, 0.32, 13.3, 0.43, 16.2], "400 to 500": [13.1, 0.29, 9.2, 0.37, 20.0], "500 to 600": [11.0, 0.283, 6.4, 0.32, 17.0], "600 to 700": [7.8, 0.288, 3.7, 0.28, 10.6], "700 to 800": [5.0, 0.329, 2.2, 0.25, 6.2], "800 to 900": [4.3, 0.25, 1.1, 0.16, 5.9], "900 to 1000": [2.9, 0.178, 0.4, 0.09, 4.1], "1000 to 1100": [1.5, 0.129, 0.1, 0.05, 3.2], "1100 to 1200": [0.1, 0.067, 0.0, 0.02, 0.2]}}, "dielectric_response": {"method": "Perturbation theory in r²SCAN+rVV10 by our DFT code, on a shifted 2×2×2 mesh, with the ions' part from the harmonic modes at Γ. One soft mode can dominate that part in a cell, so these are medians over every cell.", "known_error": "These weren't themselves checked against measurements. In 356 oxide cells both constants were a median 2% above those of a method in VASP, whose static constant erred by about 25% against measured oxides. That one was 1.6 to 1.8 times too high for five of nine films with much La or Zr, and only 0.4 to 0.6 of the four highest measured constants, those of Nb₂O₅, SrTa₂O₆, LaLuO₃ and a bismuth borate.", "electronic_dielectric_constant": 4.65, "static_dielectric_constant": 21.5, "mean_born_charges_e": {"Nb": 5.93, "O": -2.43, "Si": 3.85, "Ti": 4.88, "Zr": 5.38}}, "run_times": ["r²SCAN+rVV10 relaxation, perturbation theory with a field and Allen–Feldman sums in our DFT code, 6 runs (96 to 102 atoms): 429 to 529 s each on 16 vCPUs (AMD EPYC)."]}